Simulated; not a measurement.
{"formula": "YPd8Ga4", "space_group": "I4/mmm", "property": "orbital make-up of the electronic states", "method": {"name": "r²SCAN, with Löwdin's projections of the states", "program": "our DFT code", "known_error": "In our tests on 61 crystals, our DFT code and VASP agreed within 0.05 eV on a centre and 1 point on a share nine times in ten, but another choice of orbitals often changes a share by 10 to 60% of itself, and typically moves a centre by 0.1 eV, or by 0.3 for an early metal's d and 0.7 for a metal's p."}, "notes": ["Our DFT code projects the states on free atoms' orbitals, made orthogonal by Löwdin's method, and our own script averages over energy, so counts and shares are approximate.", "A shell's centre is the mean energy of the middle 80% of its filled states, over all its element's atoms, and its marks are the means around their 10% and 90% points. Its count includes its share of the bonds, so a formally empty shell has one too.", "Energies are from the Fermi level, and states are counted down to −12 eV, or −17 for Y 4d, Ga 4s and Ga 4p. A shell may have gaps between its marks, so its centre is a mean and needn't be a level. Weight in a distant band can pull a mark far out, and the centre too.", "Densities of states are of both spins, and are converged to about 5%, except beside narrow peaks and in dips. Those at the Fermi level are averaged over about 0.1 eV, so beside a steep edge they take in its tail.", "The rest of the states lies in shells that aren't named, such as most elements' outer s, or in no orbital, as between the atoms. Most metals' empty p shells aren't projected on, so their neighbours' counts and shares take in part of that weight.", "The d shell of Y is wide enough to take in part of the neighbours' states, so its weight in the filled states and at the Fermi level can be too high."], "structure": {"cell": {"a": 8.777, "c": 5.314}, "sites": [["Y", "2a", 0, 0, 0], ["Pd", "8i", 0.3367, 0, 0], ["Pd", "8j", 0.2777, 0.5, 0], ["Ga", "8f", 0.25, 0.25, 0.25]], "relaxed_in": "r²SCAN", "starting_structure": "a calculated one from the Alexandria database"}, "values": {"filled_shells": {"Y 4d": {"electrons_per_atom": 1.8, "centre_eV": -3.05, "lower_mark_eV": -6.6, "upper_mark_eV": -0.6}, "Pd 4d": {"electrons_per_atom": 9.3, "centre_eV": -3.16, "lower_mark_eV": -4.9, "upper_mark_eV": -1.5}, "Ga 4s": {"electrons_per_atom": 1.0, "centre_eV": -7.54, "lower_mark_eV": -9.7, "upper_mark_eV": -2.3}, "Ga 4p": {"electrons_per_atom": 2.2, "centre_eV": -4.01, "lower_mark_eV": -7.5, "upper_mark_eV": -0.7}}, "states_at_the_fermi_level_per_eV_per_atom": 0.42, "mean_states_per_eV_per_atom_in_ranges_from_the_fermi_level": {"−1.5 to 0 eV": 0.5, "−0.3 to 0 eV": 0.36, "0 to 0.3 eV": 0.39, "0 to 1.5 eV": 0.39}, "shares_at_the_fermi_level_percent": {"Pd 4d": 40, "Ga 4p": 32, "Y 4d": 11, "Ga 4s": 4, "the rest": 13}, "states_at_the_fermi_level_per_eV_per_atom_of_its_element": {"Y 4d": 0.61, "Pd 4d": 0.28, "Ga 4s": 0.05, "Ga 4p": 0.44}}, "ground_state": {"method": "r²SCAN", "program": "our DFT code", "energy_above_hull_meV_per_atom": 58, "magnetic_order": "none"}, "notes_on_the_results": {"notes": ["Within 1.5 eV of the Fermi level the density of states, per eV and atom and averaged over about 0.1 eV, is highest (0.93) at −1.30 eV. Within 1.5 eV of the Fermi level it is lowest (0.32) at +1.40 eV."]}, "run_times": {"this_property": ["Our DFT code, r²SCAN single point with density of states (13 atoms, 8×8×8 k-mesh, 15×15×15 k-mesh for the density of states): 63 s on 16 vCPUs (Intel Xeon)."]}}